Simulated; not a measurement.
{"formula": "SrCaIn4O8", "space_group": "R3m", "property": "lattice thermal conductivity", "of": {"temperature_K": 300}, "method": {"name": "the phonons' Boltzmann equation with three-phonon, four-phonon and isotope scattering, and wave-like tunnelling between branches, on forces from r²SCAN", "program": "The DFT code, phono3py 4.13 and FourPhonon 1.3, with our own scripts for the force constants", "known_error": "In our test of r²SCAN near 300 K on 44 crystals that are bonded in three dimensions, it lay typically 13% above single crystals' measured values and 50% above polycrystals', and one in ten was off by a factor of 2."}, "notes": ["The crystal is taken as perfectly ordered, and any mixing of its elements on one kind of site, as in a solid solution, would usually lower the conductivity, and greatly if their masses differ widely.", "The conductivity is a mean over directions, for the perfect lattice as it is at 0 K, whether or not that survives to this temperature.", "The force constants were fitted to the forces in 100 randomly displaced supercells, with Born charges found by perturbation theory with r²SCAN.", "The strongest bonds set the cubic forces' share, which says little of a loosely held atom.", "The carriers' medians are weighted by the heat that each mode carries, and that of the free path needn't be the product of the other two. These medians follow whichever modes still carry the heat, so more scattering can raise them.", "Branches are counted from the lowest at each wavevector.", "The phonons' mesh has 729 wavevectors, and a listed mode's share of the heat is that of all its equivalent wavevectors together. The modes nearest Γ also stand for the longer waves that the mesh misses, so their shares, and those of the lowest frequencies, depend on the mesh.", "Tunnelling between branches is in the conductivity, and is left out of the shares of the heat and of the medians.", "An element's sites are numbered in the order in which the structure lists them.", "Wavevectors q are in the reciprocal axes of the conventional cell.", "The remaining notes are on the crystal's structure and ground state.", "The gap of an oxide of Zn, Cd, In or tetravalent Sn in r²SCAN is often half the real one."], "structure": {"cell": {"a": 6.607, "c": 16.298}, "sites": [["Sr", "3a", 0, 0, 0], ["Ca", "3a", 0, 0, 0.3765], ["In", "3a", 0, 0, 0.7591], ["In", "9b", 0.1633, 0.8367, 0.2121], ["O", "3a", 0, 0, 0.1429], ["O", "3a", 0, 0, 0.6235], ["O", "9b", 0.1592, 0.8408, 0.4697], ["O", "9b", 0.1865, 0.8135, 0.9494]], "relaxed_in": "r²SCAN", "starting_structure": "a calculated one from the Alexandria database"}, "values": {"conductivity_W_per_m_K": 5.7, "conductivity_by_axis_W_per_m_K": {"a": 5.8, "b": 5.8, "c": 5.5}, "isotopically_pure_conductivity_W_per_m_K": 5.8, "conductivity_in_100_nm_grains_W_per_m_K": 3.3, "conductivity_by_axis_within_one_100_nm_grain_W_per_m_K": {"a": 3.4, "b": 3.4, "c": 3.3}, "frequency_below_which_heat_is_carried_in_100_nm_grains_cm-1": {"50%": 61, "90%": 176}, "percent_of_heat_by_the_lowest_three_branches_in_100_nm_grains": 68, "lattice_thermal_diffusivity_mm2_per_s": 2.5, "isochoric_heat_capacity_MJ_per_m3_K": 2.31, "heat_carriers": {"median_free_path_nm": 68, "median_speed_km_per_s": 2.5, "median_lifetime_ps": 22, "percent_of_heat_capacity_that_carries_half_the_heat": 0.57}, "frequency_below_which_heat_is_carried_cm-1": {"50%": 48, "90%": 140}, "percent_of_heat_by_frequency_cm-1": {"0 to 20": 12, "20 to 40": 31, "40 to 60": 22, "60 to 80": 14, "80 to 100": 4, "100 to 120": 3, "120 to 140": 3, "140 to 160": 3, "160 to 180": 1, "180 to 200": 1, "over 200": 4}, "percent_of_heat_by_branch": {"1": 21, "2": 32, "3": 28, "4": 1, "5": 2, "6": 2, "7 to 42": 13}, "modes_that_carry_the_most_heat": [{"branch": 3, "at": "q = (1/9, 0, 0)", "equivalent_wavevectors": 6, "frequency_cm-1": 37, "speed_km_per_s": 5.7, "lifetime_ps": 55, "percent_of_heat": 9.1}, {"branch": 2, "at": "q = (1/9, 0, 0)", "equivalent_wavevectors": 6, "frequency_cm-1": 17, "speed_km_per_s": 2.7, "lifetime_ps": 130, "percent_of_heat": 4.7}, {"branch": 1, "at": "q = (1/9, 0, 0)", "equivalent_wavevectors": 6, "frequency_cm-1": 14, "speed_km_per_s": 2.4, "lifetime_ps": 130, "percent_of_heat": 3.7}, {"branch": 3, "at": "q = (1/9, 0, 1/3)", "equivalent_wavevectors": 6, "frequency_cm-1": 51, "speed_km_per_s": 5.2, "lifetime_ps": 26, "percent_of_heat": 3.4}, {"branch": 3, "at": "q = (0, 0, 1/3)", "equivalent_wavevectors": 2, "frequency_cm-1": 39, "speed_km_per_s": 5.6, "lifetime_ps": 46, "percent_of_heat": 3.0}, {"branch": 2, "at": "q = (1/9, 0, 1/3)", "equivalent_wavevectors": 6, "frequency_cm-1": 27, "speed_km_per_s": 3.0, "lifetime_ps": 65, "percent_of_heat": 2.9}, {"branch": 3, "at": "q = (0, 1/9, 1/3)", "equivalent_wavevectors": 6, "frequency_cm-1": 49, "speed_km_per_s": 5.1, "lifetime_ps": 22, "percent_of_heat": 2.7}, {"branch": 2, "at": "q = (0, 1/9, 1/3)", "equivalent_wavevectors": 6, "frequency_cm-1": 27, "speed_km_per_s": 2.8, "lifetime_ps": 60, "percent_of_heat": 2.3}], "heat_capacity_weighted_anharmonic_linewidth_percent_of_frequency": 2.0, "cubic_forces_at_classical_thermal_displacements_percent_of_harmonic": 19, "four_phonon_percent_of_heat_carrying_phonons_scattering": 5, "tunnelling_percent_of_conductivity": 5}, "ground_state": {"method": "r²SCAN", "program": "dft", "energy_above_hull_meV_per_atom": 104, "magnetic_order": "none"}, "notes_on_the_results": {"notes": ["The conductivity would be 5% higher without four-phonon scattering, and 1% lower in the relaxation-time approximation.", "Our own correction for the longest sound waves, which phono3py's mesh samples poorly, gives 15% of the conductivity.", "The grains' walls are taken to scatter every phonon. The conductivity in grains includes 0.29 W/(m K) of tunnelling, which was calculated again with the walls' scattering added to the modes' widths. The values by axis within one grain include tunnelling.", "Tunnelling isn't calculated again for the mean values without four-phonon scattering and with one isotope of each element, but is held at 0.30 W/(m K).", "By the fitted force constants, the lowest optical mode at Γ is 86 cm⁻¹, moving the atoms mostly perpendicular to c, with 90% of its kinetic energy on In (90% on In2); and the lowest mode of the waves that double the cell, at q = (0, 0, 3/2), is 51 cm⁻¹, moving the atoms mostly perpendicular to c, with 68% of its kinetic energy on In (64% on In2), 16% on O and 15% on Sr. A mode can be low because its atoms are heavy, so these shares needn't show which atom is held most loosely.", "A separate calculation of its harmonic spectrum, by frozen waves, found no imaginary mode at its own wavevectors."]}, "run_times": {"this_property": ["Drawing of randomly displaced supercells: 2 s on 4 vCPUs (AMD EPYC).", "r²SCAN single point, 102 runs: from 5 s (42 atoms, 12 k-points) to 45 s (70 atoms, 12 k-points) on 16 vCPUs, summing to 33 min.", "r²SCAN single point, 2 runs (42 atoms, 9 k-points): 31 to 33 s each on 4 vCPUs (Intel Xeon).", "r²SCAN DFPT permittivity and Born charges with their ground state (14 atoms, 5×5×5 k-mesh, further k-points of its own for the field's response): 53 s on 16 vCPUs (Intel Xeon).", "phono3py and FourPhonon, phonon Boltzmann transport with three-phonon scattering and randomly sampled four-phonon processes, after a fit of force constants to given forces (14 atoms, 729 three-phonon q-points): 5.6 min on 16 vCPUs (AMD EPYC).", "Together these used 11 vCPU-hours."]}}